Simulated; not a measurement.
{"formula": "Sc3Zr2Co2", "space_group": "C2/m", "property": "surface energy and work function", "of": {"face": "(0 0 1)", "termination": "Sc, with Co at 1.50 Å beneath it as cut"}, "method": {"name": "r²SCAN on a slab", "program": "dft", "known_error": "In our r²SCAN tests on four faces of Fe and Ni, work functions were 0.25 to 1.0 eV too low, and Fe's mean surface energy matched measurement; other magnets' are untested."}, "notes": ["The slab was started in the crystal's magnetic order, and no other was tried at the face.", "The surface stress is rough: in our test on one face of a metal, it went from 0.8 to 1.9 N/m with the mesh and the thickness.", "The moments are sizes, for each element's outermost atoms, however deep those lie. Each is within a sphere whose radius is about 0.4 of its atom's shortest bond, so a change in that bond at the face changes the value by that alone.", "The slab is bare and stoichiometric. A learned potential (PET-OMat) chose its cut and starting positions, from which r²SCAN relaxed it. A reconstruction may have been missed, and no other thickness was tried.", "The remaining notes are on the crystal's structure and ground state.", "r²SCAN puts the magnetic metals Cr, Fe and Co too low in energy beside many of their compounds, so one that has been made can seem unstable, most of all where that element is among its competing phases.", "r²SCAN can give a metal moments that are too large, or that the real one lacks, and can choose the wrong order."], "values": {"surface_energy_J_per_m2": 1.5, "work_function_eV": 2.87, "tensile_surface_stress_averaged_over_directions_N_per_m": 0.9, "outer_atoms_move_out_from_slab_middle_A": {"Sc": -0.21}, "moment_within_spheres_of_topmost_atoms_μB": {"Co": 0.14}, "their_moment_within_spheres_in_the_crystal_μB": {"Co": 0.77}}, "structure": {"cell": {"a": 11.129, "b": 3.246, "c": 8.389, "beta": 115.19}, "sites": [["Sc", "2a", 0, 0, 0], ["Sc", "4i", 0.1167, 0, 0.433], ["Zr", "4i", 0.3347, 0, 0.1846], ["Co", "4i", 0.3195, 0, 0.7648]], "relaxed_in": "r²SCAN", "starting_structure": "a calculated one from the Alexandria database", "slab": {"atoms": 14, "thickness_A": 15.2, "surface_cell": {"a": 3.25, "b": 5.8, "gamma": 106.3}}}, "ground_state": {"method": "r²SCAN", "program": "dft", "energy_above_hull_meV_per_atom": 61, "magnetic_order": "antiferromagnetic"}, "notes_on_the_results": {"notes": ["The cut breaks 22.1 Sc–Zr (3.43 Å), 16.6 Sc–Sc (3.14 to 3.24 Å) and 11.1 Sc–Co (2.74 Å) bonds per nm², for the two new faces together."]}, "run_times": {"this_property": ["The learned potential PET-OMat, first guess at the structure, which DFT may not use (14 atoms): 7 s on 4 vCPUs (Intel Xeon).", "The learned potential PET-OMat, screening and relaxations of candidate slabs, 4 runs: from 35 s (at most 96 atoms, 1 face) to 5.3 min (at most 96 atoms, 14 faces) on 16 vCPUs (AMD EPYC), summing to 7.3 min.", "r²SCAN relaxation in a fixed cell, 4 runs (spin-polarised, cell with vacuum): from 88 s (28 atoms, 36 k-points, 6 steps) to 12 min (42 atoms, 36 k-points, 5 steps) on 16 vCPUs (Intel Xeon), summing to 28 min.", "r²SCAN single point, 7 runs (spin-polarised): from 2.5 min (14 atoms, 850 k-points) to 13 min (42 atoms, 68 k-points, cell with vacuum) on 16 vCPUs (Intel Xeon), summing to 38 min.", "Together these used 20 vCPU-hours.", "These runs were for 4 cuts of its faces together."]}}